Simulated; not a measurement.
{"formula": "K2CrO4", "space_group": "Pnma", "property": "the optical frequencies, with the atoms that move in each", "method": {"name": "lattice dynamics at Γ, starting from the crystal as relaxed in LDA", "program": "our DFT code", "run_in": "LDA", "as_run": ["Our DFT code calculated the vibrations at Γ by perturbation theory in LDA, for the relaxed crystal."], "in_general": "The harmonic frequencies at the zone centre of the primitive cell are calculated in the ground state's own method and magnetic order, for a metal or an insulator. They leave out the longitudinal shift, anharmonicity and the rest of the zone, so they can't show that a crystal is stable. Against 15 or more crystals' measurements, r²SCAN's and HSE06's highest frequency was typically 2 or 3% off, more if soft. Our DFT code gives the force constants, or VASP the forces on displaced atoms, from which our own scripts take them. The scripts impose the crystal's symmetry and the acoustic sum rule, and find the modes."}, "notes": ["Our DFT code calculated the vibrations at Γ by perturbation theory in LDA, for the relaxed crystal."], "structure": {"cell": {"a": 7.445, "b": 5.648, "c": 10.052}, "sites": [["K", "4c", 0.0182, 0.25, 0.196], ["K", "4c", 0.3372, 0.25, 0.9125], ["Cr", "4c", 0.2693, 0.25, 0.5763], ["O", "4c", 0.2048, 0.25, 0.4207], ["O", "4c", 0.4879, 0.25, 0.5859], ["O", "8d", 0.1883, 0.0143, 0.6486]], "relaxed_in": "LDA", "starting_structure": "a measured one from the Crystallography Open Database"}, "values": {"lowest_optical_vibration_at_Γ_in_cm⁻¹": 33, "highest_vibration_at_Γ_without_the_longitudinal_shift_in_cm⁻¹": 987}, "notes_on_the_results": {"notes": ["Optical vibrations at Γ in cm⁻¹, each with the element that has the largest share of its kinetic energy: 33 (55% O), 34 (56% O), 51 (80% O), 54 (54% O), 59 (92% O), 63 (39% K), 66 (68% O), 68 (52% K), 72 (61% O), 82 (63% O), 89 (76% K), 89 (42% O), 93 (35% O), 99 (45% O), 99 (68% K), 100 (82% O), 103 (77% K), 107 (64% K), 115 (83% O), 117 (68% K), 121 (59% O), 121 (89% O), 121 (45% O), 123 (73% K), 123 (72% K), 130 (59% O), 131 (67% K), 131 (52% O), 131 (98% K), 131 (74% O), 145 (57% K), 151 (92% K), 151 (61% K), 152 (54% K), 156 (63% K), 158 (78% K), 160 (66% K), 160 (54% K), 174 (73% K), 174 (82% K), 176 (91% K), 189 (66% K), 197 (63% K), 201 (76% K), 201 (86% K), 345 (100% O), 348 (99% O), 351 (100% O), 354 (98% O), 355 (100% O), 355 (99% O), 358 (99% O), 366 (100% O), 388 (75% O), 390 (75% O), 392 (74% O), 393 (76% O), 394 (77% O), 396 (76% O), 397 (77% O), 400 (77% O), 408 (78% O), 411 (79% O), 413 (80% O), 413 (77% O), 916 (92% O), 917 (97% O), 917 (100% O), 918 (99% O), 924 (74% O), 932 (67% O), 933 (67% O), 934 (67% O), 934 (66% O), 936 (70% O), 937 (67% O), 938 (67% O), 954 (67% O), 955 (68% O), 970 (67% O), 987 (69% O). In a polar crystal these are the transverse frequencies.", "Each element's frequency in cm⁻¹, if one of its atoms moved in every primitive cell, all in step, with the other atoms held, as a root mean square over sites and directions: K 139, Cr 580 and O 525. The root mean square of all the frequencies at Γ, with the three acoustic ones as zero, is 459 cm⁻¹."]}, "run_times": {"this_calculation": ["Our DFT code, LDA DFPT Γ-point phonons with their ground state (28 atoms, 24 k-points): 3.0 min on 16 vCPUs (AMD EPYC)."]}}